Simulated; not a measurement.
{"formula": "Sr3CaO4", "space_group": "Cmmm", "property": "shifts of the vibrations at Γ with pressure", "method": {"name": "harmonic modes at Γ, from force constants by perturbation theory in r²SCAN, in cells with 2% less and more volume, with the shape and atoms relaxed", "program": "The DFT code, with our own scripts for the modes and their slopes", "known_error": "In our tests on 14 insulators without moments, half of 62 measured slopes, all under 10 cm⁻¹ per GPa, were met within 0.4, and nine in ten within 1.1."}, "notes": ["A Grüneisen parameter is −d ln ν/d ln V, and a slope is that times the frequency over the bulk modulus, both at zero pressure and 0 K.", "In our tests, two codes' Grüneisen parameters differed by up to 0.15 for lines above 170 cm⁻¹, and mostly by up to 0.4 for those from 90 to 150, and none under 90 was compared. For a line near 90 cm⁻¹ that pressure softens fast, they were −5.9 and −4.4.", "Polar modes are taken at their transverse frequencies.", "The remaining notes are on the crystal's structure and ground state.", "The gap in r²SCAN is typically 20 to 30% too narrow, by our tests."], "values": {"highest_mode_slope_cm-1_per_GPa": 5.4, "highest_mode_gruneisen_parameter": 1.15, "least_gruneisen_parameter_of_modes_from_50_cm-1": 0.6, "modes": [{"frequency_cm-1": 110, "symmetry": "B1u", "allowed_in": "infrared", "gruneisen_parameter": 1.9, "slope_cm-1_per_GPa": 2.1, "kinetic_energy_and_motion": "Sr 78%, Ca 18%"}, {"frequency_cm-1": 111, "symmetry": "B3u", "allowed_in": "infrared", "gruneisen_parameter": 1.8, "slope_cm-1_per_GPa": 2.0, "kinetic_energy_and_motion": "Sr 97%"}, {"frequency_cm-1": 118, "symmetry": "Au", "allowed_in": "neither Raman nor infrared", "gruneisen_parameter": 2.0, "slope_cm-1_per_GPa": 2.4, "kinetic_energy_and_motion": "Sr 100%"}, {"frequency_cm-1": 119, "symmetry": "B2u", "allowed_in": "infrared", "gruneisen_parameter": 2.2, "slope_cm-1_per_GPa": 2.7, "kinetic_energy_and_motion": "Sr 77%, Ca 23%"}, {"frequency_cm-1": 147, "symmetry": "B3u", "allowed_in": "infrared", "gruneisen_parameter": 0.6, "slope_cm-1_per_GPa": 0.9, "kinetic_energy_and_motion": "Sr 72%, Ca 23%"}, {"frequency_cm-1": 153, "symmetry": "B1u", "allowed_in": "infrared", "gruneisen_parameter": 1.4, "slope_cm-1_per_GPa": 2.2, "kinetic_energy_and_motion": "Ca 67%, Sr 31%"}, {"frequency_cm-1": 190, "symmetry": "B2u", "allowed_in": "infrared", "gruneisen_parameter": 3.75, "slope_cm-1_per_GPa": 7.3, "kinetic_energy_and_motion": "O 50%, Sr 29%, Ca 22%; stretches Ca–O and Sr–O"}, {"frequency_cm-1": 196, "symmetry": "B1u", "allowed_in": "infrared", "gruneisen_parameter": 3.13, "slope_cm-1_per_GPa": 6.3, "kinetic_energy_and_motion": "O 85%; stretches Sr–O and Ca–O"}, {"frequency_cm-1": 198, "symmetry": "B3u", "allowed_in": "infrared", "gruneisen_parameter": 3.18, "slope_cm-1_per_GPa": 6.4, "kinetic_energy_and_motion": "O 84%; stretches Sr–O and Ca–O"}, {"frequency_cm-1": 226, "symmetry": "B2u", "allowed_in": "infrared", "gruneisen_parameter": 1.34, "slope_cm-1_per_GPa": 3.1, "kinetic_energy_and_motion": "Sr 64%, O 34%"}, {"frequency_cm-1": 241, "symmetry": "Ag", "allowed_in": "Raman", "gruneisen_parameter": 2.24, "slope_cm-1_per_GPa": 5.5, "kinetic_energy_and_motion": "O 100%"}, {"frequency_cm-1": 245, "symmetry": "B2g", "allowed_in": "Raman", "gruneisen_parameter": 2.2, "slope_cm-1_per_GPa": 5.5, "kinetic_energy_and_motion": "O 100%"}, {"frequency_cm-1": 256, "symmetry": "B2u", "allowed_in": "infrared", "gruneisen_parameter": 1.38, "slope_cm-1_per_GPa": 3.6, "kinetic_energy_and_motion": "Sr 58%, Ca 33%"}, {"frequency_cm-1": 264, "symmetry": "B3u", "allowed_in": "infrared", "gruneisen_parameter": 1.81, "slope_cm-1_per_GPa": 4.9, "kinetic_energy_and_motion": "O 47%, Ca 26%, Sr 26%; stretches Sr–O"}, {"frequency_cm-1": 277, "symmetry": "B1u", "allowed_in": "infrared", "gruneisen_parameter": 2.01, "slope_cm-1_per_GPa": 5.7, "kinetic_energy_and_motion": "O 92%; stretches Sr–O"}, {"frequency_cm-1": 288, "symmetry": "B3u", "allowed_in": "infrared", "gruneisen_parameter": 1.33, "slope_cm-1_per_GPa": 3.9, "kinetic_energy_and_motion": "O 45%, Ca 33%, Sr 22%"}, {"frequency_cm-1": 315, "symmetry": "B3g", "allowed_in": "Raman", "gruneisen_parameter": 1.86, "slope_cm-1_per_GPa": 6.0, "kinetic_energy_and_motion": "O 100%; stretches Sr–O"}, {"frequency_cm-1": 320, "symmetry": "B1g", "allowed_in": "Raman", "gruneisen_parameter": 1.87, "slope_cm-1_per_GPa": 6.1, "kinetic_energy_and_motion": "O 100%; stretches Sr–O"}, {"frequency_cm-1": 354, "symmetry": "B2u", "allowed_in": "infrared", "gruneisen_parameter": 0.84, "slope_cm-1_per_GPa": 3.0, "kinetic_energy_and_motion": "O 88%; stretches Sr–O"}, {"frequency_cm-1": 422, "symmetry": "Ag", "allowed_in": "Raman", "gruneisen_parameter": 1.08, "slope_cm-1_per_GPa": 4.7, "kinetic_energy_and_motion": "O 100%"}, {"frequency_cm-1": 464, "symmetry": "B1g", "allowed_in": "Raman", "gruneisen_parameter": 1.15, "slope_cm-1_per_GPa": 5.4, "kinetic_energy_and_motion": "O 100%; stretches Sr–O"}], "bulk_modulus_GPa": 98, "percent_change_of_axes_for_1_percent_of_volume": {"a": 0.33, "b": 0.34, "c": 0.33}}, "structure": {"cell": {"a": 7.181, "b": 10.146, "c": 3.587}, "sites": [["Sr", "2a", 0, 0, 0], ["Sr", "4f", 0.25, 0.25, 0.5], ["Ca", "2b", 0.5, 0, 0], ["O", "4h", 0.2589, 0, 0.5], ["O", "4i", 0, 0.2551, 0]], "relaxed_in": "r²SCAN", "starting_structure": "a calculated one from the Alexandria database"}, "ground_state": {"method": "r²SCAN", "program": "dft", "energy_above_hull_meV_per_atom": 27, "magnetic_order": "none"}, "notes_on_the_results": {"notes": ["A separate calculation of its harmonic spectrum, by frozen waves, found no imaginary mode at its own wavevectors."]}, "run_times": {"this_property": ["r²SCAN relaxation in a fixed cell, 6 runs (8 atoms, 324 k-points): from 5 s (1 step) to 8 s (3 steps) on 16 vCPUs (AMD EPYC), summing to 39 s.", "r²SCAN DFPT Γ-point phonons with their ground state, 3 runs (8 atoms, 80 k-points): 8 to 13 s each on 16 vCPUs (AMD EPYC), summing to 33 s.", "Together these used 19 vCPU-minutes."]}}